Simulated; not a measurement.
{"formula": "Sc2Pt", "space_group": "P-62m", "property": "plasma frequency and Fermi velocity", "method": {"name": "r²SCAN", "program": "The DFT code and BoltzTraP2 26.3.1", "known_error": "In our tests on 28 metals, its plasma frequencies missed the measured ones by 13% in the median and were mostly too high, most of all in the magnets Fe and FeSn, at 1.7 and 2.6 times the measured."}, "notes": ["BoltzTraP2 interpolated the bands from 600 irreducible k-points. The sums over the Fermi surface are at 300 K, without spin–orbit coupling. The plasma frequency is Drude's, unscreened. All electrons are taken to have one mean free path λ, which isn't calculated. Correlations that make electrons heavier are left out."], "values": {"plasma_frequency_eV": 2.25, "rms_fermi_velocity_1e5_m_per_s": 2.02, "resistivity_times_mean_free_path_1e-16_ohm_m2": 23.1, "lowest_plasma_frequency_eV": 1.67, "highest_plasma_frequency_eV": 3.11, "resistivity_times_mean_free_path_along_best_axis_1e-16_ohm_m2": 15.4, "resistivity_times_mean_free_path_along_worst_axis_1e-16_ohm_m2": 30.8}, "structure": {"cell": {"a": 6.894, "c": 4.468}, "sites": [["Sc", "3f", 0.4134, 0, 0], ["Sc", "3g", 0.7425, 0, 0.5], ["Pt", "1a", 0, 0, 0], ["Pt", "2d", "1/3", "2/3", 0.5]], "relaxed_in": "r²SCAN", "starting_structure": "a calculated one from the Alexandria database"}, "ground_state": {"method": "r²SCAN", "program": "dft", "energy_above_hull_meV_per_atom": 55, "magnetic_order": "none"}, "notes_on_the_results": {"notes": ["The plasma frequency is 1.67 eV in the ab plane and 3.11 along c, with a root mean square of 2.25. On their own k-mesh, these sums have 0.97 states per eV and atom at the Fermi level.", "The resistivity times λ is 30.8 × 10⁻¹⁶ Ω m² in the ab plane and 15.4 along c, with a harmonic mean of 23.1.", "The remaining notes are on the crystal's structure and ground state.", "The crystal lies 55 meV per atom above another structure of this formula, a measured one (COD 2106085) in space group Pnma."]}, "run_times": {"this_property": ["r²SCAN single point with band energies, 2 runs (9 atoms, 324 k-points): 28 s (bands at 112 k-points) and 36 s (bands at 48 k-points) on 4 vCPUs (Intel Xeon).", "r²SCAN single point with band energies, 5 runs (9 atoms, 324 k-points): from 22 s (bands at 264 k-points) to 50 s (bands at 320 k-points) on 16 vCPUs (Intel Xeon), summing to 3.1 min.", "BoltzTraP2, band interpolation and Boltzmann transport, 4 runs (9 atoms, 6 bands): from 4 s (112 irreducible k-points) to 7 s (600 irreducible k-points) on 4 vCPUs (AMD EPYC), summing to 21 s.", "Together these used 56 vCPU-minutes."]}}